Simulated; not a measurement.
{"formula": "Co3Mn3S8", "space_group": "R-3m", "property": "magnetic ground state among collinear orders", "method": {"name": "r²SCAN", "program": "dft", "known_error": "On metals of V to Ni other than oxides and halides in our tests, it told rightly whether a magnet has a net moment or is an antiferromagnet in 82 of 96, made strong magnets' net moments 14% too large on average, and gave moments to 13 of 22 that have no magnetic order. Its competing phases and elements may have used any of our builds. Put on one zero, their energies agreed within 0.13 meV per atom in nine of ten, but about one magnetic run in fifty ended in another state."}, "notes": ["The moments are spins alone, and a site's is that within a sphere whose radius is about 0.4 of its atom's shortest bond.", "A label such as Mn1 counts that element's sites, in the structure's order.", "The polarisation is averaged over about 0.1 eV.", "Moments that are too large can reverse the polarisation's sign, as they do in iron.", "In our tests r²SCAN made most magnetic metals' net moments too large, a few by over half. A weak moment can be several times too large, and even a large one may not be real.", "Without a U, r²SCAN can turn an insulating sulfide or selenide with moments into a metal, as r²SCAN did GaV₄S₈ in our tests, though most such metals had no gap in HSE06 either."], "caution": "Some of these results are doubtful; see the notes after them.", "structure": {"cell": {"a": 6.891, "c": 17.009}, "sites": [["Co", "9d", 0.5, 0, 0.5], ["Mn", "3a", 0, 0, 0], ["Mn", "6c", 0, 0, 0.3745], ["S", "6c", 0, 0, 0.2345], ["S", "18h", 0.152, 0.848, 0.0931]], "relaxed_in": "r²SCAN", "starting_structure": "a calculated one from the Alexandria database"}, "values": {"magnetic_order": "ferrimagnetic", "kind_of_order_is_decided_in_this_method": false, "net_moment_μB_per_formula_unit": 3.94, "magnetisation_T": 0.2, "site_moments_μB": {"Mn1": 3.65, "Mn2": [3.94, -3.9], "S1": [0.04, -0.04], "S2": [0.0, -0.04]}, "spin_polarisation_at_fermi_level_percent": 77, "list_of_orders": [{"order": "the ground state's order (spins opposed in half of the Mn1–Mn2 pairs at 4.05 Å and all of the Mn2–Mn2 pairs at 4.31 Å)", "energy_meV_per_magnetic_atom": -46}, {"order": "spins opposed in all of the Mn1–Mn2 pairs at 4.05 Å and none of the Mn2–Mn2 pairs at 4.31 Å", "energy_meV_per_magnetic_atom": -31}, {"order": "spins opposed in half of the Mn1–Mn2 pairs at 4.05 Å and none of the Mn2–Mn2 pairs at 4.31 Å", "energy_meV_per_magnetic_atom": -13.8}, {"order": "parallel spins", "energy_meV_per_magnetic_atom": 0}]}, "ground_state": {"method": "r²SCAN", "program": "dft", "energy_above_hull_meV_per_atom": 46}, "notes_on_the_results": {"notes": ["By their coarse meshes of k-points, the list's energies can be several meV off.", "The magnetic order is undecided, since most of the net moment is that of Mn spins, alone or in chains or layers, on which the other spins' couplings largely cancel, and no order was obtained that differs only in that these alternate. The values are for the one that ends lowest. Spins are opposed in half of the Mn1–Mn2 pairs at 4.04 Å and in all of the Mn2–Mn2 pairs at 4.22 Å.", "This is the lowest state found from 21 collinear starts. The list's distances and energies, per Mn, are from rougher runs with fewer k-points, on the structure relaxed from parallel spins. With the two compared states relaxed and with the full k-points, this state lies 48 meV per Mn below parallel spins. The list leaves out further states, from −1.3 up.", "The Mn ions lie on a symmetry axis and, by a rough count from the net moment, may have their d level partly filled, and no run started from a Jahn–Teller distortion that alternates from ion to ion. So r²SCAN could have missed a gap that needs such a distortion, or an order of the orbitals or charges.", "In its magnetic order, a distortion shifts atoms by up to 0.02 Å, which is averaged out in the structure that is given.", "It isn't a half-metal: the minority spin has a gap of 0.90 eV, but the Fermi level lies 0.06 eV above it."]}}